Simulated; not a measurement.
{"formula": "BaAuGa", "space_group": "P2_13", "property": "shifts of the vibrations at Γ with pressure", "method": {"name": "harmonic modes at Γ, from force constants by perturbation theory in r²SCAN, in cells with 2% less and more volume, with the shape and atoms relaxed", "program": "The DFT code, with our own scripts for the modes and their slopes", "known_error": "In our only test on a metal, Sb, the slope was nearly twice the measured one, while in 14 insulators without moments, half of 62 measured slopes, all under 10 cm⁻¹ per GPa, were met within 0.4."}, "notes": ["A Grüneisen parameter is −d ln ν/d ln V, and a slope is that times the frequency over the bulk modulus, both at zero pressure and 0 K.", "Under 50 cm⁻¹ neither a Grüneisen parameter nor a slope counts as a value, since a small error in the forces can change them much.", "In our tests, two codes' Grüneisen parameters differed by up to 0.15 for lines above 170 cm⁻¹, and mostly by up to 0.4 for those from 90 to 150, and none under 90 was compared. For a line near 90 cm⁻¹ that pressure softens fast, they were −5.9 and −4.4.", "In our tests on 20 non-magnetic metals in r²SCAN, 1.5 times the k-points along each axis changed the highest line's Grüneisen parameter by 3% or less in 18, and by 10 and 14% in the other two.", "The k-points can move a metal's low modes far: in our tests a denser mesh raised one by half in one metal, and made a large imaginary one real in another.", "The values leave out spin–orbit coupling."], "caution": "Some of these results are doubtful; see the notes after them.", "values": {"highest_mode_slope_cm-1_per_GPa": 7.6, "highest_mode_gruneisen_parameter": 1.97, "least_gruneisen_parameter_of_modes_from_50_cm-1": 0.6, "modes": [{"frequency_cm-1": 37, "symmetry": "E", "allowed_in": "Raman", "gruneisen_parameter": null, "slope_cm-1_per_GPa": null, "kinetic_energy_and_motion": "Au 69%, Ga 21%"}, {"frequency_cm-1": 52, "symmetry": "A", "allowed_in": "Raman", "gruneisen_parameter": 2.1, "slope_cm-1_per_GPa": 2.1, "kinetic_energy_and_motion": "Ba 56%, Au 41%"}, {"frequency_cm-1": 57, "symmetry": "T", "allowed_in": "Raman and infrared", "gruneisen_parameter": 0.7, "slope_cm-1_per_GPa": 0.7, "kinetic_energy_and_motion": "Au 57%, Ba 27%, Ga 16%"}, {"frequency_cm-1": 68, "symmetry": "A", "allowed_in": "Raman", "gruneisen_parameter": 1.0, "slope_cm-1_per_GPa": 1.3, "kinetic_energy_and_motion": "Au 59%, Ba 40%"}, {"frequency_cm-1": 75, "symmetry": "E", "allowed_in": "Raman", "gruneisen_parameter": 1.9, "slope_cm-1_per_GPa": 2.8, "kinetic_energy_and_motion": "Ba 90%"}, {"frequency_cm-1": 76, "symmetry": "T", "allowed_in": "Raman and infrared", "gruneisen_parameter": 1.4, "slope_cm-1_per_GPa": 2.0, "kinetic_energy_and_motion": "Ba 71%, Au 28%"}, {"frequency_cm-1": 79, "symmetry": "T", "allowed_in": "Raman and infrared", "gruneisen_parameter": 0.6, "slope_cm-1_per_GPa": 1.0, "kinetic_energy_and_motion": "Ba 61%, Au 31%"}, {"frequency_cm-1": 85, "symmetry": "T", "allowed_in": "Raman and infrared", "gruneisen_parameter": 1.8, "slope_cm-1_per_GPa": 3.0, "kinetic_energy_and_motion": "Ba 76%, Au 19%"}, {"frequency_cm-1": 88, "symmetry": "A", "allowed_in": "Raman", "gruneisen_parameter": 1.4, "slope_cm-1_per_GPa": 2.4, "kinetic_energy_and_motion": "Ga 96%"}, {"frequency_cm-1": 94, "symmetry": "T", "allowed_in": "Raman and infrared", "gruneisen_parameter": 1.7, "slope_cm-1_per_GPa": 3.1, "kinetic_energy_and_motion": "Au 60%, Ga 24%, Ba 16%"}, {"frequency_cm-1": 111, "symmetry": "T", "allowed_in": "Raman and infrared", "gruneisen_parameter": 1.8, "slope_cm-1_per_GPa": 3.9, "kinetic_energy_and_motion": "Ga 56%, Au 31%"}, {"frequency_cm-1": 184, "symmetry": "T", "allowed_in": "Raman and infrared", "gruneisen_parameter": 1.85, "slope_cm-1_per_GPa": 6.5, "kinetic_energy_and_motion": "Ga 93%"}, {"frequency_cm-1": 199, "symmetry": "E", "allowed_in": "Raman", "gruneisen_parameter": 2.03, "slope_cm-1_per_GPa": 7.8, "kinetic_energy_and_motion": "Ga 77%, Au 22%"}, {"frequency_cm-1": 199, "symmetry": "T", "allowed_in": "Raman and infrared", "gruneisen_parameter": 1.97, "slope_cm-1_per_GPa": 7.6, "kinetic_energy_and_motion": "Ga 79%, Au 21%"}], "bulk_modulus_GPa": 52}, "structure": {"cell": {"a": 6.969}, "sites": [["Ba", "4a", 0.1133, 0.1133, 0.1133], ["Au", "4a", 0.8359, 0.8359, 0.8359], ["Ga", "4a", 0.4119, 0.4119, 0.4119]], "relaxed_in": "r²SCAN", "starting_structure": "a calculated one from the Materials Cloud three-dimensional crystals database, as copied in the data set Massive Atomic Diversity"}, "ground_state": {"method": "r²SCAN", "program": "dft", "energy_above_hull_meV_per_atom": 0, "magnetic_order": "none"}, "notes_on_the_results": {"notes": ["If it's really a metal, free electrons largely hide the infrared lines.", "A separate calculation of its harmonic spectrum, by frozen waves, found no imaginary mode at its own wavevectors."]}, "run_times": {"this_property": ["r²SCAN relaxation in a fixed cell, 3 runs (12 atoms, 250 k-points): from 15 s (2 steps) to 16 s (3 steps) on 16 vCPUs (AMD EPYC), summing to 47 s.", "r²SCAN DFPT Γ-point phonons with their ground state, 3 runs (12 atoms, 250 k-points): 13 to 15 min each on 16 vCPUs (AMD EPYC), summing to 42 min.", "Together these used 11 vCPU-hours."]}}